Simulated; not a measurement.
{"material": "amorphous SiO₂/largely crystalline HfO₂ with an oxide layer of 50% Sr and 50% Ti", "family": "dipole layers between amorphous silica and largely crystalline hafnia", "design": {"dopant": "Sr", "codopant": "Ti", "share": 50}, "added_cations_1e14_per_cm2": {"Sr": 3.63, "Ti": 3.63}, "method": "Learned potentials made this structure. NEP89 quenched the two films, and PET-MAD relaxed them, and then, with every mass set to 25 u, melted the middle of the stack at 5000 K, held it at 3200 K for 4.5 ps, cooled it to 1400 K in 9 ps and then to 100 K, and relaxed it. r²SCAN at 500 eV (PAW, Γ point, dipole correction) then relaxed it for up to 12 steps, towards 0.12 eV/Å. Atoms tagged 0 stayed where the potentials put them, and those tagged 2 moved as one body. The undoped stacks' and crystalline oxides' values were calculated beforehand in the DFT code, with the same PAW files. A threshold shift is the vacuum step of a blank, which is the same stack with a layer of HfO₂, less this stack's.", "check_against_measurements": "This method missed its check: for six elements, differences between mean shifts were 0.32 V off, where 0.25 was allowed and predicting no change gives 0.44. That supports a large change's direction, and not its size. The other quantities are unchecked. Measured with Sr alone, in other stacks: the most negative of five caps of unknown dose (Kirsch et al., Applied Physics Letters, 2008), whose shifts were 0.25 to 0.6 V in size (Sivasubramani et al., VLSI Symposium 2007). Measured with Ti alone, in other stacks: about +0.25 V for 1 nm of its oxide (Maeng et al., Applied Physics Letters 96, 082905, 2010).", "limits": "There is no silicon channel, gate metal or fixed charge, and the layer was put at the interface by hand. The potentials have no explicit long-range electrostatics. PET-MAD's energies favour large dipoles more than r²SCAN's do, so it probably exaggerates differences between layers. The slab's free faces can set its gap. The melt's height is fixed by an assumed volume for each oxide, which the added thickness mostly repeats.", "note": "This is one small glass. Its step scatters from glass to glass by 0.6 to 1.2 V, depending on the layer, so only the mean of many is a prediction. A state's shares are as the DFT code divides it among the atoms, and another division would give other shares.", "zero_of_the_shifts": "The blank only adds HfO₂ to HfO₂, which should shift nothing, yet its vacuum step lies 0.26 ± 0.05 V from that of the stack with no layer, for an unknown cause. So the zero of these shifts is unsure by about that much, and those from the blank were mostly more negative than the measured ones.", "threshold_shift_of_all_cells_V": {"mean": -0.597, "standard_error": 0.075, "cells": 128, "mean_from_the_stack_with_no_layer": -0.332}, "r2SCAN": {"vacuum_step_hafnia_less_silica_eV": -1.404, "slab_gap_eV": 3.197, "highest_filled_state_shares": {"O": 0.94, "Si": 0.04, "Hf": 0.0, "Ti": 0.0, "Sr": 0.01}, "lowest_empty_state_shares": {"O": 0.2, "Si": 0.01, "Hf": 0.03, "Ti": 0.76, "Sr": 0.0}, "threshold_shift_V": -0.236, "largest_force_left_eV_per_angstrom": 0.095, "dopants": {"Sr": {"effective_coordination_number": 5.15, "oxygen_bond_angstrom": 2.585, "share_of_its_oxygens_on_Si": 0.55, "share_of_its_oxygens_on_Hf": 0.55}, "Ti": {"effective_coordination_number": 4.64, "oxygen_bond_angstrom": 1.885, "share_of_its_oxygens_on_Si": 0.29, "share_of_its_oxygens_on_Hf": 0.59}}, "Si_O_Si_bridges": 42, "oxygens_on_one_Si": 12, "O_O_bonds": 0}, "HSE06_on_that_structure": {"vacuum_step_hafnia_less_silica_eV": -1.557, "slab_gap_eV": 4.511}, "structure_from_the_learned_potentials": {"cell_angstrom": [10.5, 10.5, 29.0], "elements": "O O Si O Si O Si O O O O Si O Si O O Si O O O O O O Si O O O O Si O O O Si Si Si O O Si O O Si O Si O O Si Si O O Si O Si Si O Si Si O O O O O O O O O O O Si O O Si Si O O Hf Hf O O O Hf Hf O O O O Hf Hf O Hf O Hf Hf O O O O O O O Hf Hf O O O O O O O O O Hf Hf O O O Hf Hf O O Hf O Hf O O O O Hf O Hf Hf O Hf Hf O O O O O Hf O Hf O O O O Ti O O Sr Sr O O O O Sr O Ti Ti O O O O Sr Ti", "tags": "00001100111011010101000000110000100001011011001110101111010001100100101011122122111212212221211121221111211112211212122221222111222112221212122111111111111111111111", "positions_angstrom": [[2.664, 7.051, 7.515], [5.564, 3.476, 7.987], [6.219, 0.589, 7.017], [2.446, 10.055, 8.927], [6.406, 5.162, 12.874], [8.054, 10.076, 10.339], [6.163, 3.412, 6.486], [1.375, 8.033, 5.482], [4.016, 8.076, 17.9], [9.633, 0.015, 12.501], [10.434, 7.089, 12.154], [8.824, 4.387, 7.304], [5.242, 5.935, 12.062], [3.111, 2.603, 13.381], [7.292, 1.156, 8.129], [1.246, 5.474, 10.577], [5.41, 6.345, 5.993], [4.162, 7.052, 9.881], [6.736, 7.254, 5.683], [0.19, 10.336, 10.06], [0.376, 8.959, 7.734], [8.032, 5.595, 7.984], [9.531, 3.603, 8.544], [0.558, 3.048, 8.566], [3.46, 4.846, 8.565], [6.916, 9.828, 6.282], [4.395, 2.038, 12.544], [3.296, 8.353, 15.25], [0.179, 8.973, 6.136], [4.008, 6.889, 5.299], [3.392, 2.081, 8.587], [5.607, 4.732, 5.669], [1.056, 4.064, 11.39], [7.649, 8.38, 6.474], [3.836, 6.4, 8.442], [9.908, 4.815, 6.164], [5.872, 1.86, 6.02], [9.466, 0.341, 10.959], [5.21, 6.528, 7.591], [1.285, 7.994, 10.025], [5.447, 2.67, 11.488], [7.77, 8.082, 8.084], [5.428, 7.147, 10.924], [9.441, 6.839, 9.785], [9.162, 8.438, 5.836], [3.307, 0.58, 7.964], [7.998, 6.805, 9.034], [8.872, 1.775, 10.368], [10.314, 4.358, 12.41], [0.934, 4.253, 6.058], [6.213, 5.284, 14.488], [4.21, 3.451, 8.85], [7.511, 1.049, 9.758], [2.26, 3.561, 12.366], [1.044, 9.329, 9.154], [4.425, 8.588, 16.339], [0.987, 2.714, 5.436], [4.613, 3.528, 10.412], [1.383, 4.032, 7.587], [1.86, 5.415, 5.425], [4.829, 0.07, 7.713], [0.995, 2.996, 10.136], [6.234, 1.536, 10.632], [2.594, 0.757, 6.509], [7.766, 3.491, 6.505], [3.517, 3.384, 14.766], [0.278, 0.039, 5.629], [2.464, 6.873, 5.895], [5.693, 8.498, 11.666], [0.528, 1.597, 7.818], [0.348, 6.827, 10.618], [1.073, 1.298, 6.288], [4.667, 5.142, 17.894], [7.119, 5.196, 17.933], [8.546, 5.162, 19.577], [2.349, 8.67, 23.281], [0.879, 8.673, 21.887], [1.66, 1.421, 18.643], [8.85, 8.681, 21.68], [2.351, 1.668, 23.28], [8.403, 8.707, 19.652], [9.607, 8.558, 18.07], [7.429, 6.888, 19.752], [1.204, 10.421, 23.701], [9.651, 1.722, 17.904], [2.35, 5.166, 23.278], [10.267, 3.419, 22.165], [2.192, 3.542, 19.85], [7.604, 5.172, 23.265], [3.648, 6.919, 23.651], [5.013, 6.921, 22.175], [3.358, 1.882, 19.549], [3.647, 10.419, 23.656], [7.42, 3.398, 19.608], [6.765, 8.801, 18.248], [9.773, 9.947, 15.967], [8.85, 1.671, 21.683], [9.357, 7.523, 14.282], [0.882, 5.169, 21.882], [5.011, 10.42, 22.177], [3.38, 5.176, 19.504], [9.887, 10.444, 19.929], [4.402, 10.442, 19.703], [4.108, 2.288, 17.658], [3.596, 8.674, 21.695], [2.17, 6.802, 19.894], [9.946, 6.903, 20.061], [4.758, 3.419, 19.969], [7.289, 10.441, 19.95], [6.125, 8.672, 21.881], [5.014, 3.42, 22.174], [0.711, 3.459, 18.402], [9.932, 3.352, 20.049], [6.128, 1.669, 21.888], [1.775, 0.15, 16.403], [10.269, 6.921, 22.163], [3.208, 8.497, 19.646], [8.9, 6.924, 23.633], [6.457, 10.418, 23.699], [7.602, 8.672, 23.266], [8.853, 5.172, 21.68], [5.967, 6.886, 18.213], [1.203, 3.421, 23.701], [8.899, 10.423, 23.643], [3.6, 1.667, 21.694], [0.587, 7.322, 16.396], [0.326, 10.382, 17.821], [9.934, 5.119, 18.139], [7.605, 1.669, 23.271], [10.265, 10.423, 22.168], [3.648, 3.416, 23.65], [2.65, 1.887, 16.131], [8.478, 1.601, 19.579], [6.128, 5.172, 21.88], [6.458, 3.424, 23.696], [1.206, 6.918, 23.696], [1.949, 5.217, 17.972], [8.898, 3.422, 23.636], [0.678, 6.889, 18.398], [3.599, 5.166, 21.694], [6.02, 3.419, 18.068], [0.881, 1.672, 21.886], [6.459, 6.922, 23.694], [4.746, 6.898, 19.998], [6.771, 1.452, 18.093], [9.45, 8.046, 16.055], [8.071, 6.889, 16.515], [7.126, 3.408, 16.306], [1.315, 9.534, 14.273], [9.233, 2.238, 15.515], [5.006, 10.086, 16.706], [1.543, 8.956, 18.717], [1.072, 2.99, 16.422], [7.848, 5.906, 12.58], [3.632, 5.731, 15.594], [6.817, 6.693, 10.112], [7.551, 5.193, 15.845], [9.504, 5.831, 13.309], [2.321, 1.349, 14.072], [5.511, 7.359, 16.215], [6.465, 3.619, 12.343], [9.039, 4.776, 14.882], [7.927, 8.584, 12.377], [5.892, 10.399, 18.378]]}, "structure_after_r2SCAN": {"cell_angstrom": [10.5, 10.5, 29.0], "elements": "O O Si O Si O Si O O O O Si O Si O O Si O O O O O O Si O O O O Si O O O Si Si Si O O Si O O Si O Si O O Si Si O O Si O Si Si O Si Si O O O O O O O O O O O Si O O Si Si O O Hf Hf O O O Hf Hf O O O O Hf Hf O Hf O Hf Hf O O O O O O O Hf Hf O O O O O O O O O Hf Hf O O O Hf Hf O O Hf O Hf O O O O Hf O Hf Hf O Hf Hf O O O O O Hf O Hf O O O O Ti O O Sr Sr O O O O Sr O Ti Ti O O O O Sr Ti", "tags": "00001100111011010101000000110000100001011011001110101111010001100100101011122122111212212221211121221111211112211212122221222111222112221212122111111111111111111111", "positions_angstrom": [[2.664, 7.051, 7.515], [5.564, 3.476, 7.987], [6.219, 0.589, 7.017], [2.446, 10.055, 8.927], [6.343, 4.926, 12.645], [8.04, 10.021, 10.256], [6.163, 3.412, 6.486], [1.375, 8.033, 5.482], [3.44, 7.656, 17.361], [9.45, 0.03, 12.5], [10.498, 7.004, 12.214], [8.824, 4.387, 7.304], [5.19, 5.702, 11.834], [2.95, 2.371, 13.228], [7.292, 1.156, 8.129], [1.216, 5.442, 10.508], [5.41, 6.345, 5.993], [4.086, 7.084, 9.863], [6.736, 7.254, 5.683], [0.18, 10.338, 10.108], [0.376, 8.959, 7.734], [8.032, 5.595, 7.984], [9.531, 3.603, 8.544], [0.558, 3.048, 8.566], [3.46, 4.846, 8.565], [6.916, 9.828, 6.282], [4.241, 1.798, 12.409], [2.735, 8.002, 14.756], [0.179, 8.973, 6.136], [4.008, 6.889, 5.299], [3.392, 2.081, 8.587], [5.607, 4.732, 5.669], [1.059, 4.028, 11.324], [7.649, 8.38, 6.474], [3.836, 6.4, 8.442], [9.908, 4.815, 6.164], [5.872, 1.86, 6.02], [9.395, 0.318, 10.938], [5.21, 6.528, 7.591], [1.228, 7.999, 10.044], [5.325, 2.455, 11.419], [7.77, 8.082, 8.084], [5.325, 7.072, 10.922], [9.387, 6.841, 9.859], [9.162, 8.438, 5.836], [3.307, 0.58, 7.964], [7.976, 6.809, 9.04], [8.77, 1.75, 10.388], [10.285, 4.238, 12.29], [0.934, 4.253, 6.058], [6.152, 5.093, 14.236], [4.21, 3.451, 8.85], [7.455, 0.992, 9.737], [2.265, 3.545, 12.304], [1.032, 9.339, 9.163], [3.86, 8.267, 15.834], [0.987, 2.714, 5.436], [4.583, 3.447, 10.404], [1.383, 4.032, 7.587], [1.86, 5.415, 5.425], [4.829, 0.07, 7.713], [1.016, 2.935, 10.108], [6.105, 1.333, 10.548], [2.594, 0.757, 6.509], [7.766, 3.491, 6.505], [3.304, 3.014, 14.681], [0.278, 0.039, 5.629], [2.464, 6.873, 5.895], [5.482, 8.346, 11.813], [0.528, 1.597, 7.818], [0.33, 6.801, 10.647], [1.073, 1.298, 6.288], [4.166, 4.809, 17.399], [6.603, 4.861, 17.506], [8.012, 4.866, 19.104], [1.787, 8.35, 22.795], [0.317, 8.353, 21.402], [1.242, 1.098, 18.058], [8.287, 8.361, 21.194], [1.789, 1.348, 22.794], [7.8, 8.439, 19.191], [9.1, 8.276, 17.689], [6.895, 6.61, 19.241], [0.641, 10.102, 23.216], [9.21, 1.441, 17.425], [1.788, 4.846, 22.792], [9.705, 3.1, 21.679], [1.665, 3.237, 19.307], [7.042, 4.852, 22.779], [3.086, 6.599, 23.165], [4.451, 6.601, 21.689], [2.855, 1.584, 19.107], [3.085, 10.1, 23.17], [6.885, 3.065, 19.134], [6.185, 8.552, 17.767], [9.142, 9.674, 15.598], [8.288, 1.351, 21.197], [8.792, 7.293, 13.964], [0.32, 4.849, 21.396], [4.449, 10.1, 21.692], [2.883, 4.882, 19.013], [9.358, 10.164, 19.464], [3.877, 10.117, 19.251], [3.73, 1.855, 17.279], [3.034, 8.354, 21.209], [1.656, 6.501, 19.435], [9.413, 6.534, 19.591], [4.224, 3.123, 19.508], [6.737, 10.18, 19.487], [5.563, 8.352, 21.396], [4.452, 3.1, 21.689], [0.179, 3.168, 17.884], [9.403, 3.042, 19.558], [5.565, 1.349, 21.402], [1.165, -0.201, 15.876], [9.706, 6.601, 21.678], [2.733, 8.172, 19.144], [8.338, 6.604, 23.147], [5.895, 10.099, 23.214], [7.04, 8.352, 22.781], [8.291, 4.853, 21.194], [5.482, 6.588, 17.619], [0.641, 3.101, 23.216], [8.336, 10.104, 23.157], [3.037, 1.348, 21.208], [0.041, 7.052, 15.977], [-0.183, 10.078, 17.376], [9.378, 4.8, 17.623], [7.043, 1.35, 22.785], [9.703, 10.104, 21.682], [3.085, 3.096, 23.165], [2.208, 1.477, 15.813], [7.978, 1.308, 19.082], [5.565, 4.852, 21.395], [5.896, 3.104, 23.21], [0.644, 6.598, 23.21], [1.43, 4.964, 17.48], [8.336, 3.102, 23.15], [0.164, 6.615, 17.975], [3.037, 4.847, 21.209], [5.555, 3.073, 17.554], [0.319, 1.352, 21.4], [5.897, 6.603, 23.209], [4.227, 6.595, 19.496], [6.34, 1.114, 17.554], [8.891, 7.808, 15.72], [7.516, 6.651, 16.265], [6.855, 3.074, 15.919], [0.887, 9.189, 13.747], [8.92, 1.786, 14.925], [4.348, 9.79, 16.257], [1.048, 8.656, 18.263], [0.674, 2.687, 15.953], [7.793, 5.558, 12.218], [2.864, 5.416, 15.318], [6.763, 6.824, 10.09], [7.364, 4.85, 15.595], [9.326, 5.625, 13.157], [2.03, 1.119, 13.715], [5.015, 7.129, 15.676], [6.377, 3.337, 12.279], [8.9, 4.536, 14.621], [7.728, 8.496, 12.196], [5.334, 10.152, 17.877]]}, "run_times": ["melt and quench of 2 cells with the learned potential PET-MAD, 64 runs (164 atoms): 2,207 to 5,026 s each on 4 vCPUs (AMD EPYC, Intel Xeon).", "r²SCAN relaxation, 128 runs (164 atoms): 118 to 1,129 s each on 16 vCPUs (AMD EPYC, Intel Xeon).", "HSE06 single point, 4 runs (164 atoms): 443 to 894 s each on 16 vCPUs (AMD EPYC, Intel Xeon)."]}